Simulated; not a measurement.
{"property": "formation energy and charge levels of a defect in a 2D semiconductor or insulator", "host": "monolayer InSe (GaSe type)", "formula": "InSe", "defect": "an adatom of Re", "symbol": "Re_ad", "series": ["Adatoms on monolayer InSe, with what is put in changing", "Monolayers with Re as an adatom, with the host changing"], "method": "Plane-wave PAW DFT in our DFT code, on a free-standing monolayer that repeats only in its plane, with no symmetry and no vibrations. r²SCAN+rVV10 made 133 rough relaxations in a cell of 36 sites at one k-point, from different sites, remade bonds, random moves and net spins, and from the lowest neutral shapes among 120 relaxations in a learned potential. The search had no starts from the learned potential PET-MAD. In 3,051 other cases its starts gave a neutral form over 0.1 eV (4% of a typical gap) below the other first starts' in 1.0%, and such a form of another defect in 2.4%. That test covered only neutral states. r²SCAN+rVV10 relaxed the lowest few at each charge in the main cell of 144 sites at Γ, and HSE06, which has no dispersion here, relaxed the lowest few of those, and each charge's shape at the next. r²SCAN+rVV10 also tried HSE06's lowest. rev-vdW-DF2 relaxed only r²SCAN+rVV10's lowest, or failing that HSE06's. Each of these three functionals has its own lattice, which is held. Forces were brought under 0.025 eV/Å. The charges from −2 to +2 were tried. The screened hybrid is a single point on HSE06's structure. It is r²SCAN with a share of exact exchange that follows the sheet's calculated screening, from 14% at short range to 100% at long range. Spin–orbit coupling is only in the values that name it, which are single points with any moment along the normal. Each listed charge's lowest state in the main cell was tested by our DFT code's search for lower electronic states. A charged cell is corrected to a lone defect by our own form of the dielectric-slab correction (after Komsa and others, Phys. Rev. X 4, 031044), with r²SCAN+rVV10's static polarisabilities and the far atoms' potentials.", "lab_check_and_known_error": "This kind missed its lab check for levels, sites and ionisation energies, and passed it for the type of doping. The levels were measured by tunnelling in Mo and W dichalcogenides on substrates, while these sheets are free, and are themselves uncertain by 0.1 to 0.35 eV. With spin–orbit shifts added, HSE06's one-electron levels missed 21 measured depths by 0.30 eV on average (14% of the gap, against a mark of 10%), mostly by being shallower, and ordered 87% of clearly different pairs rightly. Its charge transition levels missed 12 by 0.29 eV (15%), the screened hybrid's by 0.27 (14%), and both ordered only 55% rightly. HSE06 had the measured type of doping in 24 of 26 cases, and the site, shape or spin in 10 of 14, some of them measured on thicker crystals, and two hosts' ionisation energies missed by 3% on average. Before doubtful measurements were set aside those were 25 of 29, 10 of 15 and, for three hosts, 6%. No formation energy was checked against a measurement. In r²SCAN+rVV10, and mostly in Mo and W dichalcogenides, a cell about twice as large moved formation energies and levels by 0.02 eV on average (under 1% of the mean energy or gap), though a shallow carrier's can move by 0.2. In that functional VASP repeated 49 formation energies to 0.02 eV on average (0.7% of their mean size), and 99 levels to under 0.01 eV (0.3% of the gap). In 59 cases from across this kind, a search with three times the starts found an HSE06 state that was over 0.1 eV lower (4% of a typical gap) at 10 of 195 charges, by up to 0.85 eV, though at none in a Mo or W dichalcogenide.", "definitions": "A defect counts as named while its guests stay near their sites and no other atom leaves its own by most of a bond. Other defects of the same atoms, such as swaps, weren't searched in full. Charge transition levels are thermodynamic, between the lowest shapes and spins found at each charge, and include the weakly screened energy of charging a sheet in vacuum. Of the band gaps, only the screened hybrid's and G₀W₀'s have that energy too, so a level just beyond another method's edge (a negative depth) can be inside a free sheet's gap. The screened hybrid's depths can be a few tenths of an eV too large, as its gap is mostly wider than G₀W₀'s and lacks spin–orbit coupling. A substrate or a dielectric would narrow the gap, and make donors and acceptors shallower. A carrier spreads over the cell if its mean weight on the outer half of the atoms is over 60% of that on all. A charge that is only such a carrier isn't counted, and a method that doesn't hold a charge has no value for its levels. A defect that is positive at mid-gap acts as a donor, and one that is negative as an acceptor, while a neutral one may still be a deep trap. There two charges are given where a level lies within 0.1 eV, and a neutral defect's spread carrier counts as given up. The screening length is 2π times the in-plane polarisability. One-electron levels are Kohn–Sham eigenvalues above that method's valence band, aligned by the far atoms with no charge correction. They're among the ten bands on either side of the last filled one, less those that spread over the cell. Without spin or spin–orbit coupling each holds two electrons. HSE06's solid reservoirs have r²SCAN+rVV10's cells, which are scaled to its own minimum unless they hold layers, chains or molecules. In a limit that is rich in one of the host's elements, the monolayer sets the other's, and no further compound is considered. A method in which the monolayer is unstable against its elements has no such limits. Heights count from the bent sheet, and nearest atoms are in Å from the defect's middle, with z along the normal. Moments are Hirshfeld's. A small v is a vacancy.", "notes": ["HSE06 suits metals poorly, so its formation energies that rest on metallic Re are less sure, though the levels don't rest on that. In HSE06, r²SCAN+rVV10 and rev-vdW-DF2 that metal has a cohesion of about 6.8, 8.0 and 8.1 eV an atom.", "Re_ad(-1) ended with another shape in rev-vdW-DF2 than it started with.", "At the charge -2, HSE06 didn't hold a further electron at the defect.", "In HSE06 the charge -1 is stable over less than 0.15 eV, which is within the method's error."], "host_values": {"lattice_constants_Å": {"HSE06": [4.039], "r²SCAN+rVV10": [4.007], "rev-vdW-DF2": [4.049]}, "bonds_in_HSE06_Å": {"In–Se": [2.65], "In–In": [2.8]}, "band_gap_eV": {"HSE06": 2.27, "screened hybrid": 3.18, "r²SCAN+rVV10": 2.07, "rev-vdW-DF2": 1.46, "r²SCAN+rVV10 with spin–orbit coupling": 2.05, "G₀W₀ from r²SCAN, on HSE06's structure": 3.02}, "valence_band_from_the_vacuum_eV": {"HSE06": -6.43, "screened hybrid": -6.95, "r²SCAN+rVV10": -6.27, "rev-vdW-DF2": -6.16, "r²SCAN+rVV10 with spin–orbit coupling": -6.24}, "static_screening_length_in_r²SCAN+rVV10_Å": 40.1, "carriers_trapped_by_the_perfect_sheet": {"about": "In the same cells and methods, the sheet with no defect was searched for a pair of holes or of electrons that traps itself, from joined atoms and broken bonds, and in HSE06 for a single carrier, from a few distortions. A positive depth means that they are lower trapped than in the band, and a negative one that the state is metastable. No barrier to trapping was calculated, and none of this was checked against a measurement.", "states": [{"carriers": "a hole", "structure_in_HSE06": "No bond is made or broken. The largest moment is 0.09 μB, on Se.", "transition": "(+1/0)", "above_the_valence_band_eV": {"HSE06": -0.24, "screened hybrid": 0.2}}, {"carriers": "two holes", "structure_in_HSE06": "One In lies 1.09 Å outwards from a site of In, with 3 Se at 2.52 Å. One In lies 1.09 Å outwards from a site of In, with 3 Se at 2.52 Å. Those two sites are 2.80 Å apart, one above the other.", "transition": "(+2/0)", "above_the_valence_band_eV": {"HSE06": -0.41, "screened hybrid": -0.05, "r²SCAN+rVV10": -0.74}}]}, "formation_energy_eV_per_formula_unit": {"HSE06": -1.29, "r²SCAN+rVV10": -1.2, "rev-vdW-DF2": -0.89}}, "formation_energy_when_neutral_eV": {"from hcp Re": {"HSE06": 4.91, "r²SCAN+rVV10": 5.09, "rev-vdW-DF2": 4.71}}, "energy_released_as_the_free_neutral_atom_joins_the_sheet_eV": {"HSE06": 1.92, "r²SCAN+rVV10": 2.87, "rev-vdW-DF2": 3.38}, "charge_with_the_Fermi_level_at_mid_gap": {"HSE06": "+1 or 0", "screened hybrid": "+1 or 0", "r²SCAN+rVV10": "0", "rev-vdW-DF2": "0"}, "charges_stable_within_the_gap": {"HSE06": [1, 0, -1], "screened hybrid": [1, 0, -1]}, "charge_transition_levels": [{"transition": "(+2/+1)", "from_the_vacuum_eV": {"HSE06": -6.88, "screened hybrid": -7.06, "r²SCAN+rVV10": -6.81, "rev-vdW-DF2": -6.55, "r²SCAN+rVV10 with spin–orbit coupling": -6.78}, "above_the_valence_band_eV": {"HSE06": -0.45, "screened hybrid": -0.11, "r²SCAN+rVV10": -0.54, "rev-vdW-DF2": -0.39, "r²SCAN+rVV10 with spin–orbit coupling": -0.54}, "below_the_conduction_band_eV": {"HSE06": 2.72, "screened hybrid": 3.29, "r²SCAN+rVV10": 2.61, "rev-vdW-DF2": 1.85, "r²SCAN+rVV10 with spin–orbit coupling": 2.59}, "notes_on_the_results": {"caution": ["In HSE06 and the screened hybrid the perfect sheet's own level for trapped holes is deeper than this one or within 0.2 eV of it, so in this step the defect holds them little better, if at all."]}}, {"transition": "(+1/0)", "from_the_vacuum_eV": {"HSE06": -5.32, "screened hybrid": -5.33, "r²SCAN+rVV10": -5.4, "rev-vdW-DF2": -5.65, "r²SCAN+rVV10 with spin–orbit coupling": -5.4}, "above_the_valence_band_eV": {"HSE06": 1.11, "screened hybrid": 1.61, "r²SCAN+rVV10": 0.87, "rev-vdW-DF2": 0.5, "r²SCAN+rVV10 with spin–orbit coupling": 0.84}, "below_the_conduction_band_eV": {"HSE06": 1.15, "screened hybrid": 1.56, "r²SCAN+rVV10": 1.2, "rev-vdW-DF2": 0.96, "r²SCAN+rVV10 with spin–orbit coupling": 1.21}}, {"transition": "(0/-1)", "caution": "Some of these results are doubtful; see the notes after them.", "from_the_vacuum_eV": {"HSE06": -4.26, "screened hybrid": -4.34, "r²SCAN+rVV10": -4.27, "rev-vdW-DF2": -4.44, "r²SCAN+rVV10 with spin–orbit coupling": -4.25}, "above_the_valence_band_eV": {"HSE06": 2.18, "screened hybrid": 2.6, "r²SCAN+rVV10": 2.0, "rev-vdW-DF2": 1.72, "r²SCAN+rVV10 with spin–orbit coupling": 1.99}, "below_the_conduction_band_eV": {"HSE06": 0.09, "screened hybrid": 0.58, "r²SCAN+rVV10": 0.07, "rev-vdW-DF2": -0.26, "r²SCAN+rVV10 with spin–orbit coupling": 0.06}, "notes_on_the_results": {"caution": ["At the charge -1 the same atoms were 0.3 eV lower as another defect, in r²SCAN+rVV10, which isn't counted."]}}], "agreement_of_the_methods": "HSE06, r²SCAN+rVV10 and rev-vdW-DF2 agree on the sign of the formation energy from the elements, and span 0.38 eV, or 7% of the largest. HSE06, screened hybrid, r²SCAN+rVV10 and rev-vdW-DF2 agree on its charge at mid-gap, though a level lies close to there. From the vacuum, the 4 functionals' (+2/+1) levels span 0.51 eV, or 22% of HSE06's gap. From the vacuum, the 4 functionals' (+1/0) levels span 0.33 eV, or 15% of HSE06's gap. From the vacuum, the 4 functionals' (0/-1) levels span 0.18 eV, or 8% of HSE06's gap.", "states": [{"charge": 2, "method": "HSE06", "net_spin_μB": 1, "structure": "One Re lies 0.25 Å beyond the sheet's outer plane of atoms, in a hollow, with 3 Se at 2.28 and 2.41 (×2) Å and 3 In at 2.76 (×2) and 3.14 Å. Of the host's atoms, these have drawn apart: In–Se from 2.65 to 3.33 Å (×2).", "largest_moments_μB": ["Re 0.81", "Se 0.07", "In 0.06"], "Bader_charges_e": ["Re +0.43"], "one_electron_levels_in_the_gap_eV": {"HSE06": ["1.19: up, empty, 43% on Se, 37% on Re, 20% on In", "1.59: up, empty, 46% on Se, 34% on Re, 20% on In", "1.26: down, empty, 40% on Re, 35% on Se, 25% on In", "1.56: down, empty, 42% on Re, 32% on Se, 26% on In", "1.82: down, empty, 41% on Se, 36% on Re, 23% on In"], "r²SCAN+rVV10 with spin–orbit coupling": ["0.70: empty", "0.78: empty", "1.05: empty", "1.19: empty", "1.36: empty", "1.83: empty", "1.88 (×2): empty", "1.96: empty", "2.03: empty"]}, "charge_correction_eV": 2.72, "nearest_atoms": ["Re 0.00 0.00 2.80", "Se 0.00 -2.19 3.44", "Se 1.92 1.45 2.85", "Se -1.92 1.45 2.85", "In 1.92 -0.91 1.04", "In -1.92 -0.91 1.04", "In 0.00 2.71 1.22"], "next_states_found": [{"higher_by_eV": {"HSE06": 0.07}, "net_spin_μB": 3, "structure": "One Re lies 0.33 Å beyond the sheet's outer plane of atoms, in a hollow, with 3 Se at 2.33, 2.47 and 2.50 Å and 3 In at 2.72, 2.99 and 3.41 Å. Of the host's atoms, these have drawn apart: In–Se from 2.65 to 3.12 Å and In–Se from 2.65 to 3.53 Å."}, {"higher_by_eV": {"HSE06": 0.2}, "net_spin_μB": 1, "structure": "One Re lies 0.34 Å beyond the sheet's outer plane of atoms, in line with a site of In along the normal, with 3 Se at 2.35 (×2) and 2.39 Å and 1 In at 2.53 Å. Of the host's atoms, these have drawn apart: In–Se from 2.65 to 3.50 Å, In–Se from 2.65 to 3.58 Å and In–Se from 2.65 to 3.74 Å. The sheet bends by 0.2 Å across the cell."}]}, {"charge": 1, "method": "HSE06", "net_spin_μB": 2, "structure": "One Re lies 0.20 Å beyond the sheet's outer plane of atoms, with 3 Se at 2.27 and 2.59 (×2) Å and 3 In at 2.69 (×2) and 3.47 Å. Of the host's atoms, these have drawn apart: In–Se from 2.65 to 3.54 Å (×2).", "largest_moments_μB": ["Re 1.72", "Se 0.08", "Se 0.08", "In 0.06"], "Bader_charges_e": ["Re +0.40"], "one_electron_levels_in_the_gap_eV": {"HSE06": ["1.91: up, empty, 45% on Se, 38% on Re, 17% on In", "0.06: down, filled, 46% on Se, 36% on In, 18% on Re", "1.89: down, empty, 46% on Re, 27% on Se, 26% on In", "2.24 (×2): down, empty, 40% on Se, 34% on In, 25% on Re"], "r²SCAN+rVV10 with spin–orbit coupling": ["0.13: filled", "0.17: filled", "1.31: empty", "1.58: empty", "1.67: empty", "1.92: empty"]}, "charge_correction_eV": 0.69, "nearest_atoms": ["Re 0.00 0.00 2.82", "Se 1.84 1.07 3.61", "Se -0.66 -2.50 2.73", "Se -2.50 0.68 2.73", "In 1.52 -1.46 1.15", "In -0.51 2.05 1.15", "In -2.69 -1.55 1.28"], "next_states_found": [{"higher_by_eV": {"HSE06": 0.17}, "net_spin_μB": 0, "structure": "One Re lies 0.23 Å beyond the sheet's outer plane of atoms, in a hollow, with 3 Se at 2.37 Å and 3 In at 2.76 Å."}]}, {"charge": 0, "method": "HSE06", "net_spin_μB": 1, "structure": "One Re lies 0.18 Å beyond the sheet's outer plane of atoms, with 3 Se at 2.30 and 2.57 (×2) Å and 3 In at 2.65 (×2) and 3.02 Å. Of the host's atoms, these have drawn apart: In–Se from 2.65 to 3.40 Å (×2).", "largest_moments_μB": ["Re 0.94", "Se 0.07", "Se 0.07", "Se -0.05"], "Bader_charges_e": ["Re +0.23"], "one_electron_levels_in_the_gap_eV": {"HSE06": ["0.12: up, filled, 43% on Se, 33% on In, 24% on Re", "0.46: up, filled, 41% on Re, 39% on Se, 19% on In", "0.65: up, filled, 43% on Se, 38% on Re, 18% on In", "0.17: down, filled, 38% on Se, 32% on In, 30% on Re", "0.35: down, filled, 39% on Se, 38% on In, 23% on Re", "0.89: down, filled, 43% on Re, 35% on Se, 22% on In"], "r²SCAN+rVV10 with spin–orbit coupling": ["0.04: filled", "0.08: filled", "0.25: filled", "0.32: filled", "0.59: filled", "0.82: filled", "0.90: filled", "1.80: empty", "1.91: empty", "2.04: empty"]}, "nearest_atoms": ["Re 0.00 0.00 2.83", "Se 1.90 1.09 3.54", "Se -0.49 -2.52 2.97", "Se -2.43 0.84 2.96", "In 1.59 -1.31 1.17", "In -0.35 2.04 1.17", "In -2.27 -1.31 1.32"], "next_states_found": [{"higher_by_eV": {"HSE06": 0.1}, "net_spin_μB": 3, "structure": "One Re lies 0.13 Å beyond the sheet's outer plane of atoms, with 3 Se at 2.40, 2.59 and 2.66 Å and 3 In at 2.66 (×2) and 3.26 Å. Of the host's atoms, these have drawn apart: In–Se from 2.65 to 3.21 Å and In–Se from 2.65 to 3.47 Å."}]}, {"charge": -1, "method": "HSE06", "net_spin_μB": 2, "structure": "One Re lies 0.14 Å beyond the sheet's outer plane of atoms, in a hollow, with 3 Se at 2.49 (×2) and 2.62 Å and 3 In at 2.63 and 2.69 (×2) Å. Of the host's atoms, these have drawn apart: In–Se from 2.65 to 3.21 Å (×2).", "largest_moments_μB": ["Re 1.69", "Se 0.10", "Se 0.08", "Se 0.08"], "Bader_charges_e": ["Re +0.16"], "one_electron_levels_in_the_gap_eV": {"HSE06": ["0.04 (×2): up, filled, 66% on Se, 34% on In", "0.22: up, filled, 40% on Se, 30% on In, 30% on Re", "0.46: up, filled, 36% on Re, 33% on Se, 30% on In", "0.50: up, filled, 38% on Re, 38% on Se, 24% on In", "1.23: up, filled, 51% on Se, 32% on Re, 17% on In", "1.27: up, filled, 45% on Se, 37% on Re, 18% on In", "0.04 (×2): down, filled, 66% on Se, 34% on In", "0.74: down, filled, 40% on Se, 33% on In, 27% on Re", "0.93: down, filled, 34% on In, 33% on Re, 32% on Se", "1.08: down, filled, 43% on Se, 30% on Re, 27% on In"], "r²SCAN+rVV10 with spin–orbit coupling": ["0.03 (×4): filled", "0.31: filled", "0.44: filled", "0.57: filled", "0.75: filled", "0.85: filled", "0.99: filled", "1.41: filled", "1.51: filled"]}, "charge_correction_eV": 0.69, "nearest_atoms": ["Re 0.00 0.00 2.83", "Se 2.25 0.97 3.27", "Se -2.25 0.98 3.26", "Se 0.00 -2.60 3.13", "In 0.00 2.12 1.28", "In 1.84 -1.24 1.32", "In -1.84 -1.24 1.32"], "next_states_found": [{"higher_by_eV": {"HSE06": 0.12}, "net_spin_μB": 0, "structure": "One Re lies 0.11 Å beyond the sheet's outer plane of atoms, with 3 Se at 2.31 and 2.60 (×2) Å and 3 In at 2.59 (×2) and 3.01 Å. Of the host's atoms, these have drawn apart: In–Se from 2.65 to 3.22 Å (×2) and In–Se from 2.65 to 3.37 Å (×2)."}]}], "lowest_neutral_shapes_of_the_search": [{"method": "r²SCAN+rVV10, roughly, in the small cell", "above_the_lowest_eV": 0.0, "net_spin_μB": 1, "structure": "One Re lies 0.19 Å beyond the sheet's outer plane of atoms, in a hollow, with 3 Se at 2.30 and 2.54 (×2) Å and 3 In at 2.66 (×2) and 2.98 Å. Of the host's atoms, these have drawn apart: In–Se from 2.64 to 3.38 Å and In–Se from 2.64 to 3.39 Å."}, {"method": "r²SCAN+rVV10, roughly, in the small cell", "above_the_lowest_eV": 0.29, "net_spin_μB": 3, "structure": "One Re lies 0.17 Å beyond the sheet's outer plane of atoms, with 3 Se at 2.37, 2.56 and 2.72 Å and 3 In at 2.63, 2.67 and 3.25 Å. Of the host's atoms, these have drawn apart: In–Se from 2.64 to 3.19 Å and In–Se from 2.64 to 3.57 Å."}, {"method": "r²SCAN+rVV10, roughly, in the small cell", "above_the_lowest_eV": 0.52, "net_spin_μB": 1, "structure": "One Re lies 0.22 Å beyond the sheet's outer plane of atoms, in line with a site of In along the normal, with 3 Se at 2.43 Å and 1 In at 2.45 Å. Of the host's atoms, these have drawn apart: In–Se from 2.64 to 3.65 Å (×2) and In–Se from 2.64 to 3.80 Å. The sheet bends by 0.2 Å across the cell."}, {"method": "r²SCAN+rVV10, roughly, in the small cell", "above_the_lowest_eV": 0.82, "net_spin_μB": 3, "structure": "One In lies 1.04 Å inwards and 0.80 Å sideways from a site of In, with 1 Re at 2.54 Å and 1 In at 2.71 Å. From it, that site's other neighbours are 3 Se at 3.50 (×2) and 4.16 Å. One Re lies 1.41 Å outwards and 0.12 Å sideways from a site of In, with 3 Se at 2.47 Å and 1 In at 2.54 Å."}], "run_times": ["r²SCAN+rVV10 single point in our DFT code (36 atoms): 12 s on 4 vCPUs (AMD EPYC).", "r²SCAN+rVV10 rough relaxations of the search, up to eight in turn, in our DFT code, 24 runs (37 atoms): 87 to 7,993 s each on 4 vCPUs (AMD EPYC 9755, AMD EPYC 9845).", "relaxations with a learned potential, and not DFT (37 atoms): 10 s on one shared H100.", "r²SCAN+rVV10 single point in our DFT code, 6 runs (144 to 145 atoms): 79 to 388 s each on 16 vCPUs (AMD EPYC, AMD EPYC 9755).", "r²SCAN+rVV10 relaxation in our DFT code, 16 runs (145 atoms): 388 to 1,259 s each on 16 vCPUs (AMD EPYC 9755).", "HSE06 single point in our DFT code (144 atoms): 15 s on one H200.", "HSE06 relaxation in our DFT code, 17 runs (145 atoms): 16 to 80 s each on one H100.", "HSE06 search for a lower electronic state in our DFT code, 8 runs (145 atoms): 53 to 151 s each on one H100.", "r²SCAN+rVV10 search for a lower electronic state in our DFT code, 4 runs (145 atoms): 838 to 1,109 s each on 16 vCPUs (AMD EPYC 9755).", "screened hybrid single point in our DFT code (144 atoms): 53 s on one H200.", "screened hybrid single point with a search for a lower electronic state in our DFT code, 4 runs (145 atoms): 203 to 227 s each on one H100.", "rev-vdW-DF2 single point in our DFT code (144 atoms): 48 s on 16 vCPUs (AMD EPYC).", "rev-vdW-DF2 relaxation with a search for a lower electronic state in our DFT code, 4 runs (145 atoms): 695 to 1,500 s each on 16 vCPUs (AMD EPYC 9755).", "r²SCAN+rVV10 spin–orbit single point in our DFT code (144 atoms): 18 s on one H200.", "r²SCAN+rVV10 spin–orbit single point with a search for a lower electronic state in our DFT code, 4 runs (145 atoms): 58 to 59 s each on one H100.", "r²SCAN+rVV10 search for a lower electronic state in our DFT code, in which at least one calculation stopped for want of memory, 2 runs (145 atoms): 590 to 770 s each on 16 vCPUs (AMD EPYC 9755).", "r²SCAN+rVV10 search for a lower electronic state in our DFT code, 2 runs (145 atoms): 27 to 90 s each on one H100."]}